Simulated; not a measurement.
{"formula": "Fr2NbOCl5", "space_group": "I4mm", "property": "refractive index and optical absorption", "method": {"name": "r²SCAN+rVV10 by independent particles, moved to HSE06's gap, without excitons, local fields, phonons or spin–orbit coupling", "program": "dft", "known_error": "In our tests on 54 crystals with direct gaps over 1.2 eV, it missed the refractive index measured below the gap by 3% on average, while Abbe numbers were about a quarter too high, and absorption near the edge was often only half the measured."}, "notes": ["The onsets share the error of HSE06's gap. In our tests on 25 oxides of early transition metals to which it gave 2 to 4 eV, HSE06 missed the measured gap, mostly an edge of absorption, by 0.4 eV on average, and was usually too wide.", "The remaining notes are on the crystal's structure and ground state.", "Nearly all the compounds of Fr from which the hull is built are copies of like elements' compounds, so a missing competing phase is likelier than usual.", "The gap of a halide in r²SCAN+rVV10 is typically 25 to 35% too narrow, by our tests."], "caution": "Some of these results are doubtful; see the notes after them.", "values": {"refractive_index_at_long_wavelengths": 1.82, "electronic_permittivity": 3.3, "refractive_index_at_589_nm": 1.86, "refractive_index_at_589_nm_by_polarisation": {"across c": 1.88, "along c": 1.83}, "birefringence_at_long_wavelengths": 0.025, "birefringence_at_589_nm": 0.044, "abbe_number": 24, "onset_of_direct_absorption_at_1_per_μm_eV": 3.63, "onset_above_band_gap_eV": 0.28, "onset_of_direct_absorption_at_10_per_μm_eV": 4.24, "direct_absorption_at_589_nm_per_μm": 0, "efficiency_of_an_ideal_solar_cell_0.5_μm_thick_by_direct_absorption_percent": 0.6}, "structure": {"cell": {"a": 7.086, "c": 10.805}, "sites": [["Fr", "4b", 0, 0.5, 0], ["Nb", "2a", 0, 0, 0.2305], ["O", "2a", 0, 0, 0.0712], ["Cl", "2a", 0, 0, 0.4763], ["Cl", "8c", 0.2407, 0.2407, 0.251]], "relaxed_in": "r²SCAN+rVV10", "starting_structure": "a guess, made by putting other elements into another crystal's structure, with its cell estimated from like compounds, by learned potentials and a fit to DFT's volumes"}, "ground_state": {"method": "r²SCAN+rVV10", "program": "dft", "energy_above_hull_meV_per_atom": 0, "magnetic_order": "none"}, "notes_on_the_results": {"notes": ["Every transition is moved up by 0.93 eV, which makes the least direct gap 3.43 eV, as in HSE06. The band gap in HSE06 is 3.35 eV, and without phonons nothing is absorbed between the two.", "The transition across r²SCAN+rVV10's least direct gap, at Γ, is weak: its Kane energy 2|p|²/m is 0.03 eV, as a mean over polarisations (0.04 across c and 0.00 along c). That is summed over the 2 transitions within about 0.03 eV of the lowest. The first transition at that point whose mean Kane energy is 1 eV or more lies 0.80 eV higher.", "Some polarisation reaches 1 per μm at 3.56 eV, but from 3.71 to 3.93 eV none does, and only at 4.92 eV do they all. By axis, it is first reached at 3.56 eV across c and 4.92 eV along c. In between, the strongest absorption falls back to 0.54 per μm, at 3.78 eV.", "Up to 10 eV, the mean ε₂, smoothed by 0.1 eV, has 5 peaks, of which the lowest in energy and the most prominent are 2.7 at 4.4 eV, 3.9 at 6.2 eV, 1.6 at 7.3 eV and 4.6 at 8.1 eV.", "Spin–orbit coupling, which is left out, narrows the least direct gap by 0.08 eV, and may move the onsets by as much.", "A weaker band lies below the main absorption, and the onset at 1 per μm may be either's."]}, "run_times": {"this_property": ["HSE06 single point with band energies (9 atoms, 75 k-points, bands at 6 k-points): 20 s on 16 vCPUs (AMD EPYC).", "r²SCAN+rVV10 single point with independent-particle optics, 2 runs (9 atoms, 75 k-points): 84 s (1 k-point for the optics, 26 empty bands) and 5.7 min (53 empty bands, k·p interpolation between the k-points) on 4 vCPUs (Intel Xeon).", "Together these used 34 vCPU-minutes."]}}